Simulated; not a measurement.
{"formula": "V5Cr4Mn", "space_group": "P4/mmm", "property": "orbital make-up of the electronic states", "method": {"name": "r²SCAN, with Löwdin's projections of the states", "program": "our DFT code", "known_error": "In our tests on 61 crystals, our DFT code and VASP agreed within 0.05 eV on a centre and 1 point on a share nine times in ten, but another choice of orbitals often changes a share by 10 to 60% of itself, and typically moves a centre by 0.1 eV, or by 0.3 for an early metal's d and 0.7 for a metal's p."}, "notes": ["Our DFT code projects the states on free atoms' orbitals, made orthogonal by Löwdin's method, and our own script averages over energy, so counts and shares are approximate.", "A shell's centre is the mean energy of the middle 80% of its filled states, over all its element's atoms, and its marks are the means around their 10% and 90% points. Its count includes its share of the bonds, so a formally empty shell has one too.", "Energies are from the Fermi level, and states are counted down to −12 eV, or −17 for V 3d and Cr 3d. A shell may have gaps between its marks, so its centre is a mean and needn't be a level. Weight in a distant band can pull a mark far out, and the centre too.", "Densities of states are of both spins, and are converged to about 5%, except beside narrow peaks and in dips. Those at the Fermi level are averaged over about 0.1 eV, so beside a steep edge they take in its tail.", "The rest of the states lies in shells that aren't named, such as most elements' outer s, or in no orbital, as between the atoms. Most metals' empty p shells aren't projected on, so their neighbours' counts and shares take in part of that weight.", "The remaining notes are on the crystal's structure and ground state.", "r²SCAN puts the magnetic metals Cr, Fe and Co too low in energy beside many of their compounds, so one that has been made can seem unstable, most of all where that element is among its competing phases.", "r²SCAN can give a metal moments that are too large, or that the real one lacks, and can choose the wrong order."], "values": {"filled_shells": {"V 3d": {"electrons_per_atom": 3.9, "centre_eV": -1.61, "lower_mark_eV": -3.2, "upper_mark_eV": -0.4}, "Cr 3d": {"electrons_per_atom": 5.2, "centre_eV": -1.6, "lower_mark_eV": -3.1, "upper_mark_eV": -0.4}, "Mn 3d": {"electrons_per_atom": 5.9, "centre_eV": -2.14, "lower_mark_eV": -3.4, "upper_mark_eV": -0.7}}, "states_at_the_fermi_level_per_eV_per_atom": 0.81, "mean_states_per_eV_per_atom_in_ranges_from_the_fermi_level": {"−1.5 to 0 eV": 1.61, "−0.3 to 0 eV": 1.15, "0 to 0.3 eV": 0.64, "0 to 1.5 eV": 0.48}, "shares_at_the_fermi_level_percent": {"V 3d": 51, "Cr 3d": 28, "Mn 3d": 4, "the rest": 17}, "states_at_the_fermi_level_per_eV_per_atom_of_its_element": {"V 3d": 0.82, "Cr 3d": 0.57, "Mn 3d": 0.35}}, "structure": {"cell": {"a": 2.944, "c": 14.702}, "sites": [["V", "1a", 0, 0, 0], ["V", "2g", 0, 0, 0.1997], ["V", "2g", 0, 0, 0.3996], ["Cr", "2h", 0.5, 0.5, 0.1002], ["Cr", "2h", 0.5, 0.5, 0.301], ["Mn", "1d", 0.5, 0.5, 0.5]], "relaxed_in": "r²SCAN", "starting_structure": "a calculated one from the Alexandria database"}, "ground_state": {"method": "r²SCAN", "program": "our DFT code", "energy_above_hull_meV_per_atom": 21, "magnetic_order": "ferrimagnetic"}, "notes_on_the_results": {"notes": ["Within 1.5 eV of the Fermi level the density of states, per eV and atom and averaged over about 0.1 eV, is highest (1.97) at −0.85 eV. Within 1.5 eV of the Fermi level it is lowest (0.35) at +0.65 eV."]}, "run_times": {"this_property": ["Our DFT code, r²SCAN single point with density of states (10 atoms, 432 k-points, 2,420-point k-mesh for the density of states, spin-polarised): 55 s on 16 vCPUs (AMD EPYC)."]}}